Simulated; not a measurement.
{"formula": "Na2BeGe2O6", "space_group": "Fdd2", "property": "refractive index and optical absorption", "method": {"name": "r²SCAN by independent particles, moved to HSE06's gap, without excitons, local fields, phonons or spin–orbit coupling", "program": "dft", "known_error": "In our tests on 54 crystals with direct gaps over 1.2 eV, it missed the refractive index measured below the gap by 3% on average, while Abbe numbers were about a quarter too high, and absorption near the edge was often only half the measured."}, "notes": ["The remaining notes are on the crystal's structure and ground state.", "The gap in r²SCAN is typically 20 to 30% too narrow, by our tests."], "structure": {"cell": {"a": 7.108, "b": 21.506, "c": 21.531}, "sites": [["Na", "8a", 0, 0, 0], ["Na", "8a", 0, 0, 0.3669], ["Na", "16b", 0.0108, 0.1721, 0.8849], ["Na", "16b", 0.0141, 0.1578, 0.5231], ["Be", "8a", 0, 0, 0.2248], ["Be", "16b", 0.0149, 0.1688, 0.6811], ["Ge", "8a", 0, 0, 0.513], ["Ge", "8a", 0, 0, 0.8586], ["Ge", "16b", 0.0056, 0.1849, 0.3719], ["Ge", "16b", 0.0122, 0.1488, 0.0307], ["O", "16b", 0.0301, 0.4042, 0.593], ["O", "16b", 0.0299, 0.4351, 0.3082], ["O", "16b", 0.047, 0.4328, 0.9719], ["O", "16b", 0.0475, 0.2648, 0.1497], ["O", "16b", 0.0496, 0.2591, 0.8126], ["O", "16b", 0.0616, 0.2287, 0.4365], ["O", "16b", 0.0667, 0.0551, 0.2731], ["O", "16b", 0.0702, 0.1167, 0.6267], ["O", "16b", 0.0749, 0.1055, 0.9668]], "relaxed_in": "r²SCAN", "starting_structure": "a calculated one from the Materials Project"}, "values": {"refractive_index_at_long_wavelengths": 1.62, "electronic_permittivity": 2.64, "refractive_index_at_589_nm": 1.64, "birefringence_at_long_wavelengths": 0.007, "birefringence_at_589_nm": 0.006, "abbe_number": 52, "onset_of_direct_absorption_at_1_per_μm_eV": 5.81, "onset_above_band_gap_eV": 0.38, "onset_of_direct_absorption_at_10_per_μm_eV": 6.41, "direct_absorption_at_589_nm_per_μm": 0, "efficiency_of_an_ideal_solar_cell_0.5_μm_thick_by_direct_absorption_percent": 0.0}, "ground_state": {"method": "r²SCAN", "program": "dft", "energy_above_hull_meV_per_atom": 0, "magnetic_order": "none"}, "notes_on_the_results": {"notes": ["Every transition is moved up by 1.17 eV, which makes the least direct gap 5.43 eV, as in HSE06. That is also its band gap.", "The transition across r²SCAN's least direct gap, at Γ, is weak: its Kane energy 2|p|²/m is 0.02 eV, as a mean over polarisations (0.00 along a, 0.06 along b and 0.00 along c). The first transition at that point whose mean Kane energy is 1 eV or more lies 0.38 eV higher.", "Direct absorption that is under 1 per μm, but can still matter in a thick piece, begins at the least direct gap of 5.43 eV.", "Some polarisation reaches 1 per μm at 5.79 eV, and at 5.96 eV all of them do, a spread of 0.17 eV. By axis, it is first reached at 5.96 eV along a, 5.79 eV along b and 5.79 eV along c.", "Up to 12 eV, the mean ε₂, smoothed by 0.1 eV, has a peak of 1.7 at 7.9 eV.", "The onsets share the error of HSE06's gap. In our tests on crystals other than halides to which it gave 4 to 6 eV, HSE06 missed 14 measured band gaps by 0.4 eV on average, nearly always too narrow, and 28 edges of absorption by as much, either way."]}, "run_times": {"this_property": ["HSE06 single point with band energies (66 atoms, 12 k-points, bands at 4 k-points): 2.1 min on 32 vCPUs (Intel Xeon).", "r²SCAN single point with independent-particle optics (66 atoms, 24 k-points, 434 bands, k·p interpolation between the k-points): 71 s on 16 vCPUs (AMD EPYC).", "r²SCAN single point with independent-particle optics (66 atoms, 24 k-points, 1 k-point for the optics, 108 empty bands): 77 s on 16 vCPUs (Intel Xeon).", "Together these used 1.8 vCPU-hours."]}}